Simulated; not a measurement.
{"material": "amorphous Sb₂₀Ge₁₄Se₅₀Te₁₆", "nominal_atomic_percent": {"Ge": 14.0, "Sb": 20.0, "Se": 50.0, "Te": 16.0}, "how_its_cells_were_made": "A learned potential (a NEP) cooled 6 melts of about 100 atoms (starting temperature 1200 K) at 0.7 K/ps, under 0.3 GPa, and another, PET-MAD, annealed them. VASP, in r²SCAN+rVV10 without spin, then relaxed each glass's atoms and volume at 0 K. The melts were cooled under a load, which was chosen to bring six trial glasses near their measured densities. So fast a quench leaves more disorder than a real glass has, and the composition may really crystallise or unmix.", "cell": "Number 6 of 6. One cell's values scatter about the glass's.", "atoms_in_the_cell": {"Ge": 14, "Sb": 20, "Se": 50, "Te": 16}, "structure": {"method": "A learned potential's quench, last relaxed in r²SCAN+rVV10 by our DFT code.", "cubic_cell_side_angstrom": 14.717, "positions_angstrom": {"Ge": [[13.7, 6.27, 7.98], [1.27, 8.6, 2.4], [5.8, 11.44, 1.02], [4.56, 4.43, 13.71], [4.98, 7.58, 5.48], [2.84, 13.79, 8.27], [10.95, 14.37, 1.23], [6.83, 10.35, 4.16], [11.28, 4.04, 9.76], [1.35, 8.35, 5.49], [3.68, 9.54, 14.36], [12.65, 7.9, 1.1], [4.98, 1.59, 7.31], [1.56, 2.31, 13.85]], "Sb": [[4.07, 12.01, 11.55], [11.99, 12.28, 12.89], [13.28, 4.16, 12.38], [0.24, 13.32, 10.7], [14.09, 9.56, 10.45], [10.91, 10.96, 2.32], [7.8, 6.29, 10.09], [8.83, 6.25, 2.41], [7.97, 12.01, 12.61], [10.19, 12.05, 5.66], [11.17, 7.38, 12.28], [0.33, 13.62, 5.65], [12.16, 2.62, 6.67], [4.18, 4.76, 7.49], [10.96, 12.39, 9.1], [6.34, 3.09, 3.73], [4.43, 0.51, 1.38], [14.65, 1.0, 2.66], [12.51, 4.69, 2.29], [7.95, 2.59, 0.27]], "Se": [[6.35, 10.99, 10.82], [5.29, 6.88, 12.78], [7.6, 1.16, 2.37], [6.44, 3.4, 7.67], [11.84, 7.06, 3.2], [2.0, 10.15, 4.05], [6.62, 4.81, 1.72], [2.93, 13.48, 5.94], [6.38, 13.25, 14.22], [13.89, 2.31, 14.08], [13.83, 6.03, 0.28], [13.33, 2.92, 10.03], [3.18, 8.18, 6.98], [12.79, 13.01, 0.56], [4.43, 5.36, 4.93], [9.95, 3.23, 8.04], [2.94, 9.71, 12.1], [3.91, 2.46, 2.95], [9.29, 12.96, 2.18], [10.11, 0.89, 14.15], [10.56, 10.33, 7.57], [9.13, 9.65, 3.95], [5.5, 8.51, 3.37], [5.42, 7.26, 10.4], [1.01, 6.69, 3.79], [10.27, 4.54, 0.99], [12.02, 0.6, 3.15], [3.36, 11.52, 0.87], [6.01, 0.17, 5.67], [4.67, 0.25, 9.25], [13.46, 4.85, 6.1], [14.06, 9.72, 1.61], [11.53, 9.52, 10.78], [6.07, 12.37, 3.26], [10.89, 8.79, 14.51], [2.31, 4.29, 0.04], [0.07, 1.48, 5.23], [11.52, 13.94, 7.13], [0.93, 5.71, 9.3], [0.75, 0.19, 8.57], [12.35, 11.52, 4.36], [8.63, 7.76, 12.06], [13.87, 11.71, 8.93], [11.66, 6.38, 9.22], [12.73, 14.38, 11.49], [2.56, 7.7, 0.62], [0.85, 13.37, 3.06], [2.94, 11.6, 9.23], [2.92, 2.61, 6.78], [2.05, 0.26, 0.26]], "Te": [[13.84, 8.65, 6.85], [7.38, 3.76, 11.31], [5.43, 1.74, 13.73], [8.54, 14.46, 11.24], [14.49, 10.97, 12.89], [2.19, 1.91, 11.38], [9.03, 5.31, 5.07], [6.23, 9.0, 14.41], [3.84, 4.08, 11.07], [10.06, 3.99, 12.06], [0.43, 6.27, 11.7], [10.52, 3.0, 4.34], [6.37, 10.66, 6.7], [7.91, 13.18, 8.78], [7.08, 8.02, 6.99], [8.32, 0.35, 6.73]]}}, "density": {"method": "The volume that VASP's r²SCAN+rVV10 gave after the learned potential's quench.", "known_error": "It was about 4% under the measured density in 32 chalcogenide glasses and films.", "g_per_cm3": 4.92}, "thermal_conductivity": {"method": "Calculated by the harmonic theory of Allen and Feldman, in r²SCAN+rVV10 without spin, by our plane-wave PAW DFT code. That relaxed the cell's atoms again at its volume, to 0.003 eV/Å, and found its force constants by perturbation theory, at 300 eV and Γ. They were interpolated to 4×4×4 wavevectors, with the long-ranged forces of the Born charges. A mode's diffusivity sums its couplings to the others by the heat flux, and we gave that sum's delta function a Gaussian's standard deviation of 0.34 meV, which is four spacings of the lower half of the modes. The modes have Bose–Einstein statistics, and the structure is frozen at every temperature. Anharmonicity, the long free paths of sound waves, any electrons' heat and a film's interfaces are left out.", "known_error": "It usually reads low, and it failed its check on changes. For about 35 chalcogenide glasses and films at room temperature, it gave a median of about 0.75 of the measured value, and 0.6 to 1.15 for eight in ten. Most bulk selenides read about 0.7, as did Ge₂Sb₂Te₅, the best-measured film, while one laboratory's films and two Te-rich glasses mostly read high. It followed the changes among bulk Ge–Ga–Se glasses, but among like tellurides it did worse than assuming none. Other temperatures are unchecked, and many such glasses soften or crystallise below 600 K.", "cautions": ["Some of these results are doubtful; see the notes after them."], "at_300_k_w_per_m_k": 0.14, "along_x_y_and_z_at_300_k_w_per_m_k": [0.15, 0.117, 0.154], "by_temperature_w_per_m_k": {"100 K": 0.13, "150 K": 0.136, "200 K": 0.138, "250 K": 0.14, "300 K": 0.14, "400 K": 0.141, "500 K": 0.142, "600 K": 0.142}, "notes_on_the_results": {"cautions": ["In this cell, some interpolated modes away from Γ are imaginary, and are left out.", "In this cell, halving or doubling the Gaussian changes the value at 100 K by 11%."]}}, "dielectric_response": {"method": "Perturbation theory in r²SCAN+rVV10 by our DFT code, on one shifted k-point, with the ions' part from the harmonic modes at Γ. One soft mode can dominate that part in a cell.", "known_error": "These weren't checked against measurements, and defect levels in a quenched cell's gap can inflate them. In 99 chalcogenide cells the electronic constant was a median 6% above that of a method in VASP, and the static one 9%. In this cell, the program warned that the k-points may be too few for this response.", "electronic_dielectric_constant": 10.3, "static_dielectric_constant": 18.5, "mean_born_charges_e": {"Ge": 2.49, "Sb": 2.73, "Se": -1.66, "Te": -0.4}}, "run_times": ["r²SCAN+rVV10 relaxation, perturbation theory with a field and Allen–Feldman sums in our DFT code (100 atoms): 1,164 s on 16 vCPUs (AMD EPYC)."]}